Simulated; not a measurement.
{"formula": "C16H14N2O4Pb", "space_group": "C2/c", "property": "relaxed structure and formation energy", "method": {"name": "r²SCAN+rVV10", "program": "dft", "known_error": "On molecular and organic crystals with hydrogen in our tests, none with a Hubbard U, it put 14 formation energies 0.1 eV per atom below their measured enthalpies, and made volumes 5% too small, on average. Its competing phases and elements may have used any of our builds. Put on one zero, their energies agreed within 0.13 meV per atom in nine of ten, but about one magnetic run in fifty ended in another state."}, "notes": ["DFT took every step of the relaxation. No distortion of lower symmetry was looked for, except any that an order of spins or orbitals brings, so the crystal may be unstable against one.", "The values with spin–orbit coupling rest on a further run, with no atom moved. All the others leave it out.", "The hull is built from a list of measured and predicted phases of these elements, in the same method. Most of those were relaxed by a learned potential and then loosely by DFT, which in a few left the potential's cell as it was.", "Without spin–orbit coupling, which lowers free atoms of Tl, Pb, Bi and Po, the cohesive energy is too high.", "The formation energy leaves out zero-point energy, which matters with so much hydrogen.", "An organic compound can lie far above the hull and still keep, since its bonds change only over high barriers.", "The groups are judged by their atoms' distances, and leave out bonds to metals.", "A label such as H1 counts that element's sites, in the structure's order.", "The formation energy is relative to N₂ molecules, H₂ molecules, fcc Pb, graphite and O₂ molecules.", "Our list of phases has no other structure of this formula, so none was compared.", "The gap in r²SCAN+rVV10 is typically 20 to 30% too narrow, by our tests."], "structure": {"cell": {"a": 10.88, "b": 20.422, "c": 6.92, "beta": 106.18}, "sites": [["N", "8f", 0.068, 0.1575, 0.4486], ["H", "8f", 0.0675, 0.3811, 0.427], ["H", "8f", 0.0841, 0.4105, 0.897], ["H", "8f", 0.0824, 0.5022, 0.4159], ["H", "8f", 0.1539, 0.109, 0.71], ["H", "8f", 0.1779, 0.3194, 0.7371], ["H", "8f", 0.1574, 0.4501, 0.1284], ["H", "8f", 0.2242, 0.2091, 0.9093], ["Pb", "4e", 0, 0.0538, 0.25], ["C", "8f", 0.0361, 0.3356, 0.3476], ["C", "8f", 0.0359, 0.2154, 0.3544], ["C", "8f", 0.0724, 0.2758, 0.4546], ["C", "8f", 0.1317, 0.1568, 0.6415], ["C", "8f", 0.1439, 0.2738, 0.6586], ["C", "8f", 0.1381, 0.4535, 0.9649], ["C", "8f", 0.1715, 0.214, 0.7525], ["C", "8f", 0.2349, 0.0428, 0.083], ["O", "8f", 0.1805, 0.0125, 0.5698], ["O", "8f", 0.1888, 0.0951, 0.1304]], "relaxed_in": "r²SCAN+rVV10", "before_relaxation": {"source": "a measured one from the Crystallography Open Database", "space_group": "C2/c", "cell": {"a": 10.945, "b": 20.499, "c": 7.464, "beta": 107.65}, "sites": [["N", "8f", 0.0639, 0.1603, 0.4404], ["H", "8f", 0.0543, 0.3772, 0.3969], ["H", "8f", 0.0908, 0.4275, 0.8948], ["H", "8f", 0.1162, 0.4989, 0.4511], ["H", "8f", 0.1441, 0.1185, 0.6827], ["H", "8f", 0.1602, 0.3117, 0.7071], ["H", "8f", 0.1724, 0.4463, 0.0997], ["H", "8f", 0.2058, 0.2132, 0.8603], ["Pb", "4e", 0, 0.0555, 0.25], ["C", "8f", 0.0311, 0.3374, 0.3368], ["C", "8f", 0.0338, 0.2179, 0.3492], ["C", "8f", 0.0681, 0.278, 0.4463], ["C", "8f", 0.1254, 0.1588, 0.6238], ["C", "8f", 0.1346, 0.2734, 0.6394], ["C", "8f", 0.152, 0.4579, 0.9694], ["C", "8f", 0.1633, 0.2152, 0.732], ["C", "8f", 0.2288, 0.0437, 0.0889], ["O", "8f", 0.1599, 0.0067, 0.5627], ["O", "8f", 0.2047, 0.0932, 0.1674]]}}, "values": {"formation_energy_eV_per_atom": -0.28, "energy_above_hull_meV_per_atom": 151, "cohesive_energy_eV_per_atom": 5.15, "band_gap_eV": 2.29, "gap_is_direct": false, "least_direct_gap_eV": 2.36, "density_g_per_cm3": 2.27, "volume_Å3_per_atom": 9.98, "magnetic_order": "none", "formation_energy_with_spin_orbit_eV_per_atom": -0.271, "band_gap_with_spin_orbit_eV": 2.25, "least_direct_gap_with_spin_orbit_eV": 2.32, "covalent_groups_of_non_metals_per_formula_unit": {"C12H8N2": 1, "C2H3O2": 2}, "dimensions_of_bonding": 1, "is_polar": false, "nearest_neighbours_Å": {"H–C": 1.08, "C–O": 1.26, "N–C": 1.32, "C–C": 1.36, "N–Pb": 2.52}, "neighbours": {"N": "2 C at 1.32 and 1.35 Å (119° apart) and 1 Pb at 2.52 Å", "H1, H2, H3, H4, H5, H6 and H7": "1 C at 1.08 to 1.09 Å", "Pb": "2 N at 2.52 Å and 6 O (2 at 2.56, 2 at 2.65 and 2 at 2.93 Å)", "C1, C5 and C7": "1 H at 1.08 to 1.09 Å and 2 C at 1.36 to 1.43 Å (C–C–C 119 to 121°)", "C2": "1 N at 1.35 Å and 2 C at 1.42 and 1.44 Å", "C3": "3 C (1 at 1.41, 1 at 1.42 and 1 at 1.43 Å)", "C4": "1 H at 1.08 Å, 1 N at 1.32 Å and 1 C at 1.40 Å (N–C–C 123°)", "C6": "3 H at 1.09 Å and 1 C at 1.51 Å", "C8": "2 O at 1.26 and 1.27 Å (124° apart) and 1 C at 1.51 Å", "O1": "1 C at 1.27 Å and 2 Pb at 2.65 and 2.93 Å", "O2": "1 C at 1.26 Å and 1 Pb at 2.56 Å (C–O–Pb 103°)"}, "shortest_distances_of_other_pairs_Å": {"Pb–C": 3.09}, "lowest_mixture_of_other_formulas": [{"formula": "C", "share_of_atoms": 0.395}, {"formula": "NH3·H2O", "space_group": "Pbca", "share_of_atoms": 0.378, "formation_energy_eV_per_atom": -0.675}, {"formula": "CH4", "space_group": "I-43m", "share_of_atoms": 0.118, "formation_energy_eV_per_atom": -0.258, "structure_is_from": "the Materials Project"}, {"formula": "Pb3(CO3)2(OH)2", "space_group": "C2", "share_of_atoms": 0.101, "formation_energy_eV_per_atom": -1.428, "structure_is_from": "our own calculations"}, {"formula": "Pb", "share_of_atoms": 0.007}], "energy_above_that_mixture_meV_per_atom": 151}, "measured": ["Measured at 291 K: a = 10.945 Å, b = 20.499 Å, c = 7.464 Å and β = 107.65° (Cheng et al., Zeitschrift für Kristallographie - New Crystal Structures 221, 299, 2006; COD 8101993). The relaxed volume is 7.5% smaller. In the measured cell, the relaxed fractional coordinates put every atom but H within 0.29 Å of its measured place, and every H within 0.39 Å. A measured place of H is often rough, above all where it was found with X-rays, which hardly see H and put it too near the atom that it is bonded to."], "notes_on_the_results": {"notes": ["Its volume ends 7% smaller and its cell's c ends 7% shorter than in the measured structure from which it began. The calculation leaves out thermal and zero-point expansion.", "Through its 2 N and 6 O, Pb shares edges with 2 Pb. That count leaves out C.", "The strongest bonds, judged by their lengths, form chains, and the shortest contact between those is H–H at 2.07 Å. Between atoms other than H it is C–O at 3.34 Å.", "Started from a learned potential's guess instead, DFT ends with 48 of the 74 atoms over 0.15 Å from the places that are given, by up to 0.77 Å for O, in a cell that is strained by up to 17%. That is 18 meV higher for all 74 atoms together, though on another k-mesh.", "No moments survive from a start with parallel spins.", "The band gap is indirect, from the zone-boundary point k = (0.5, 0.5, 0) to the zone-boundary point k = (0.5, 0.5, −0.5). The least direct gap lies at Γ. Here k is in the reciprocal axes of the conventional cell."]}, "run_times": {"relaxation_and_ground_state": ["The learned potential PET-MAD, first guess at the structure, which DFT may not use (74 atoms): 66 s on 4 vCPUs (AMD EPYC).", "r²SCAN+rVV10 single point, 3 runs (74 atoms): from 9 s (9 k-points) to 20 s (16 k-points, spin-polarised) on 16 vCPUs (AMD EPYC), summing to 45 s.", "r²SCAN+rVV10 relaxation, 7 runs (74 atoms): from 11 s (9 k-points, 2 steps) to 60 s (16 k-points, 18 steps) on 16 vCPUs (AMD EPYC), summing to 3.7 min.", "r²SCAN+rVV10 single point with band energies, 2 runs (74 atoms, 16 k-points): 34 s (bands at 52 k-points) and 35 s (bands at 58 k-points) on 16 vCPUs (AMD EPYC).", "r²SCAN+rVV10+SOC single point with band energies (74 atoms, 9 k-points, bands at 11 k-points): 24 s on 16 vCPUs (AMD EPYC).", "Together these used 1.7 vCPU-hours."]}}